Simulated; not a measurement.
{"formula": "Ag2HgGeSe2S2", "space_group": "Fmm2", "property": "orbital make-up of the electronic states", "method": {"name": "r²SCAN+rVV10, with Löwdin's projections of the states", "program": "our DFT code", "known_error": "In our tests on 61 crystals, our DFT code and VASP agreed within 0.05 eV on a centre and 1 point on a share nine times in ten, but another choice of orbitals often changes a share by 10 to 60% of itself, and typically moves a centre by 0.1 eV, or by 0.3 for an early metal's d and 0.7 for a metal's p."}, "notes": ["Our DFT code projects the states on free atoms' orbitals, made orthogonal by Löwdin's method, and our own script averages over energy, so counts and shares are approximate.", "A shell's centre is the mean energy of the middle 80% of its filled states, over all its element's atoms, and its marks are the means around their 10% and 90% points. Its count includes its share of the bonds, so a formally empty shell has one too.", "Energies are from the valence-band top, and states are counted down to −12 eV, or −17 for Hg 5d, Ge 4s, Ge 4p, Se 4p and S 3p. A shell may have gaps between its marks, so its centre is a mean and needn't be a level. Weight in a distant band can pull a mark far out, and the centre too.", "The shares of the highest filled and the lowest empty state are means over any states that are degenerate with them. Those within 0.3 eV can differ, since a flatter band nearby can outweigh that state.", "These states are calculated without spin–orbit coupling, which would split Hg 5d and Se 4p, and could mix or swap the make-up of the band edges.", "The remaining notes are on the crystal's structure and ground state.", "The ground state's two gaps alone don't show whether spin–orbit coupling has inverted the bands.", "r²SCAN+rVV10 puts Cu's and Ag's filled d levels too high, so such a compound's gap is typically 0.6 to 1.1 eV too narrow, and can close."], "caution": "Some of these results are doubtful; see the notes after them.", "values": {"filled_shells": {"Ag 4d": {"electrons_per_atom": 9.8, "centre_eV": -3.37, "lower_mark_eV": -4.6, "upper_mark_eV": -1.5}, "Hg 5d": {"electrons_per_atom": 10.0, "centre_eV": -6.9, "lower_mark_eV": -7.2, "upper_mark_eV": -5.6}, "Ge 4s": {"electrons_per_atom": 1.3, "centre_eV": -10.41, "lower_mark_eV": -14.6, "upper_mark_eV": -6.2}, "Ge 4p": {"electrons_per_atom": 2.2, "centre_eV": null, "lower_mark_eV": null, "upper_mark_eV": -2.3}, "Se 4p": {"electrons_per_atom": 4.7, "centre_eV": -2.92, "lower_mark_eV": -6.1, "upper_mark_eV": -0.6}, "S 3p": {"electrons_per_atom": 4.8, "centre_eV": -3.38, "lower_mark_eV": -6.4, "upper_mark_eV": -0.8}}, "shares_within_0.3_eV_of_the_valence_band_top_percent": {"Se 4p": 57, "Ag 4d": 22, "S 3p": 17, "Hg 5d": 1, "Ge 4p": 1, "the rest": 3}, "shares_within_0.3_eV_of_the_conduction_band_bottom_percent": {"Se 4p": 19, "Ge 4s": 9, "S 3p": 9, "Ag 4d": 5, "Hg 5d": 1, "the rest": 57}, "shares_of_the_highest_filled_state_percent": {"Se 4p": 59, "Ag 4d": 21, "S 3p": 16, "Hg 5d": 1, "Ge 4p": 1, "the rest": 1}, "shares_of_the_lowest_empty_state_percent": {"Se 4p": 14, "Ge 4s": 11, "Ag 4d": 3, "S 3p": 3, "Hg 5d": 1, "the rest": 68}}, "structure": {"cell": {"a": 8.002, "b": 8.258, "c": 11.813}, "sites": [["Ag", "8b", 0.25, 0.25, 0], ["Hg", "4a", 0, 0, 0.2386], ["Ge", "4a", 0, 0, 0.731], ["Se", "8c", 0, 0.2259, 0.855], ["S", "8d", 0.2242, 0, 0.6176]], "relaxed_in": "r²SCAN+rVV10", "starting_structure": "a calculated one from the Open Quantum Materials Database"}, "ground_state": {"method": "r²SCAN+rVV10", "program": "our DFT code", "energy_above_hull_meV_per_atom": 26, "magnetic_order": "none"}, "notes_on_the_results": {"notes": ["Part of Ge 4p lies far down, among the s bands, which pull its lower mark down to −13.4 eV, and can pull its centre too, which comes out at −6.54 eV, so neither is given as a value.", "At the conduction-band bottom the band is so light that few k-points lie near it, so the shares within 0.3 eV of it may be off by 10 points.", "The rest of the states lies in shells that aren't named, such as most elements' outer s, or in no orbital, as between the atoms. At the conduction-band bottom it is so large that the named shells are a poor description. Most metals' empty p shells aren't projected on, so their neighbours' counts and shares take in part of that weight."]}, "run_times": {"this_property": ["Our DFT code, r²SCAN+rVV10 single point with density of states (8 atoms, 6×6×6 k-mesh, 11×11×11 k-mesh for the density of states): 23 s on 16 vCPUs (AMD EPYC)."]}}